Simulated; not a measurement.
{"film": "amorphous In–Ga–Zn oxide (In:Ga:Zn = 3:1:1)", "defect": "an oxygen vacancy", "method": "Plane-wave PAW DFT in VASP 6.6.1, with the potentials In_d, Ga_d_GW, Zn, O and H, at 450 eV, in a periodic amorphous cell of about 72 metal atoms, made self-consistent at the one k-point (¼, ¼, ¼). Each run begins with a rough one in PBEsol, which in a charged cell gives a BRMIX warning, as it starts from neutral atoms. Every run is a single point at a structure that r²SCAN relaxed in our DFT code, in a cell that a learned potential had quenched. A defect's structure is a minimum from a search about one site. It needn't be the lowest there, nor its charge the stable one. The cell has one defect for about 100 O, and a uniform background cancels any charge. Its O are matched to the perfect film's by the least movement, which also names any vacant site, and a distance from the defect is from the nearest of that site and its H. The O K edge is the absorption of X-rays by one O's 1s electron, in the dipole approximation, as the mean of three polarisations. The cell is made self-consistent, without spin, with a whole 1s electron or half of one taken from that O and from the cell, in the meta-GGA r²SCAN or LAK. With that density held, the empty levels are found at four special k-points. A line's energy is its level, plus the cost in total energy of the whole hole in the same functional, plus one constant for each method, which puts crystalline ZnO's highest peak at 537.6 eV, the median of seven published spectra, which span 1.1 eV. Lines are Gaussians, 1 eV wide at half height, and there are no vibrations or excitations of a second electron. Everything is for 528 to 548 eV. The edge is where the cross-section first reaches 0.25 Mb, the mean energy is weighted by it, and a peak is a maximum that stands out by 3% of the highest. An initial-state shift is the depth of r²SCAN's 1s level with no hole, less the mean in the perfect cell. For that, the levels of the half of the atoms that lie furthest from the defect are aligned with the perfect cell's. The O is the hydroxyl's, or at a vacancy the one within 4 Å whose level the vacancy changes most, up or down. It's compared with the O at the same site of the perfect film. A film's spectrum would be the mean over all its O. The initial-state shifts aren't corrected for the charged defect's periodic images or background. In, Ga and Zn count as bonded to O within 2.65, 2.35 and 2.5 Å, and to H within 2.45, 2.2 and 2.25, and H to O within 1.3.", "film's_making": "The film is modelled by 8 cubic, periodic and stoichiometric cells of 168 atoms, with no surface and no hydrogen of their own. A learned potential cooled each from a melt, at 10 K/ps from 1,900 to 700 K, at no pressure. r²SCAN relaxed the cells to zero pressure, though a cube keeps a shear stress of about 1 GPa, and aged them: it put a vacancy (neutral, and +2) or a proton at each O, or a hydride beside each metal atom, relaxed, undid that and relaxed again, and kept any form that was over 0.04 eV lower with no O–O or metal–metal bond. A wider search can still find lower ones. A sputtered or ALD film isn't made so, and its structure may differ.", "known_errors": "At three sites in r²SCAN with a whole hole, a 3×3×3 mesh in place of the four k-points changed the cross-section by 1% on average, and moved the edge and peaks by at most 0.1 eV, though a faint peak can come or go. No larger cell was tried, and no second code has repeated a spectrum.", "lab_check": "Six measured peaks of crystalline β-Ga₂O₃, In₂O₃ and Mg(OH)₂ were compared with our nearest ones. On the scale that we had fixed beforehand, from the highest peaks of ZnO and MgO, r²SCAN's with a whole hole were 1.0 eV off on average, or 30% of the peaks' spacing, which misses our bar of 15%. That matched different peaks of MgO, so after seeing the spectra we set the scale here on ZnO alone. On it the miss is 0.5 eV (15%) with a whole hole in either functional, which is no fresh test. Half a hole does as well on the oxides, but gives no separate first peak in the hydroxide. The heights weren't checked, and we found no measured spectrum of a film like these or of a defect.", "series": "O K edges: oxygen vacancies in amorphous In–Ga–Zn oxide (In:Ga:Zn = 3:1:1)", "cell": {"name": "cell 2, site 160", "atoms_with_no_defect": "In42 Ga14 Zn14 O98", "side_Å": 12.91, "film's_density_g/cm³": 6.27}, "charge": "+2", "metals_about_the_vacant_site_in_the_perfect_film": "In3", "atoms_within_4_Å_of_the_defect_or_described_below,_by_their_numbers_in_this_cell,_xyz_in_Å": "the vacant site: 0.00 0.00 0.00; O 121: 1.03 -0.94 1.04; In 28: 1.78 1.02 0.81; In 26: -1.08 -1.55 1.18; O 113: -0.47 0.62 -2.09; O 82: -2.48 -0.12 0.16; In 2: -1.99 1.56 -0.96; O 83: -1.23 -0.06 2.67; O 92: -1.12 2.80 0.52; O 145: 2.70 0.85 -1.19; In 14: 1.42 1.04 -2.94; O 124: -2.11 -2.78 -0.22; In 31: -0.96 -0.99 -3.35; Ga 52: -3.31 -1.43 -0.91; O 77: 2.06 3.15 0.26; O 85: 1.44 2.14 2.82; O 86: -0.07 -2.72 2.74; In 23: 2.01 -2.73 1.98", "about_this_form": ["The film doesn't go back once this defect is undone, so its changes include a lasting rearrangement."], "O": "atom 113", "is": "the most changed O within 4 Å", "neighbours_(and_how_many_O_each_metal_has)": "In at 2.10 Å (5 O), In at 2.12 Å (6 O), In at 2.12 Å (5 O)", "from_the_defect_Å": 2.23, "in_the_perfect_film": "In at 2.07 Å (5 O), In at 2.07 Å (5 O), In at 2.08 Å (6 O)", "moved_from_there_Å": 0.61, "initial-state_shift_in_r²SCAN_eV": 0.48, "of_which_the_change_from_the_perfect_film_eV": 0.32, "absorption_in_the_perfect_film": {"cross-section_in_Mb_at_every_0.5_eV_from_528_eV": {"r²SCAN, whole hole": "0.00 0.00 0.00 0.00 0.01 0.06 0.15 0.35 0.72 1.09 1.10 0.86 0.73 0.61 0.53 0.47 0.44 0.47 0.48 0.48 0.53 0.60 0.65 0.68 0.65 0.61 0.57 0.51 0.46 0.39 0.35 0.34 0.32 0.32 0.34 0.34 0.34 0.35 0.39 0.42 0.45", "r²SCAN, half a hole": "0.00 0.00 0.00 0.01 0.03 0.10 0.22 0.41 0.70 0.97 1.04 1.11 1.03 0.79 0.65 0.56 0.56 0.58 0.53 0.53 0.61 0.69 0.76 0.79 0.80 0.79 0.72 0.64 0.55 0.48 0.44 0.39 0.38 0.39 0.39 0.37 0.37 0.41 0.44 0.48 0.51", "LAK, whole hole": "0.00 0.00 0.00 0.00 0.02 0.08 0.18 0.40 0.77 1.06 1.00 0.80 0.73 0.61 0.54 0.47 0.44 0.46 0.48 0.47 0.51 0.56 0.61 0.65 0.63 0.58 0.54 0.49 0.44 0.38 0.34 0.33 0.31 0.31 0.34 0.35 0.34 0.36 0.39 0.42 0.45"}, "peaks_in_eV_(and_Mb)": {"r²SCAN, whole hole": "532.7 (1.16), 539.5 (0.68)", "r²SCAN, half a hole": "533.6 (1.11), 540.2 (0.80)", "LAK, whole hole": "532.6 (1.08), 539.6 (0.65)"}, "edge_eV": {"r²SCAN, whole hole": 531.3, "r²SCAN, half a hole": 531.1, "LAK, whole hole": 531.21}, "mean_energy_eV": {"r²SCAN, whole hole": 538.36, "r²SCAN, half a hole": 538.43, "LAK, whole hole": 538.33}}, "absorption_with_the_defect": {"cross-section_in_Mb_at_every_0.5_eV_from_528_eV": {"r²SCAN, whole hole": "0.00 0.00 0.00 0.00 0.00 0.01 0.07 0.28 0.70 1.16 1.31 1.06 0.79 0.66 0.58 0.57 0.60 0.60 0.54 0.45 0.41 0.45 0.52 0.56 0.56 0.50 0.43 0.40 0.41 0.41 0.37 0.36 0.38 0.36 0.34 0.34 0.33 0.33 0.33 0.33 0.35", "r²SCAN, half a hole": "0.00 0.00 0.00 0.00 0.01 0.05 0.14 0.33 0.59 0.95 1.30 1.36 1.12 0.84 0.71 0.72 0.77 0.76 0.63 0.53 0.52 0.58 0.66 0.72 0.71 0.62 0.54 0.51 0.50 0.46 0.45 0.46 0.44 0.41 0.40 0.38 0.36 0.35 0.36 0.37 0.37", "LAK, whole hole": "0.00 0.00 0.00 0.00 0.00 0.02 0.09 0.35 0.83 1.21 1.22 0.98 0.79 0.68 0.59 0.57 0.58 0.57 0.51 0.43 0.39 0.42 0.48 0.52 0.52 0.47 0.41 0.40 0.41 0.41 0.37 0.36 0.38 0.36 0.35 0.35 0.34 0.33 0.32 0.33 0.34"}, "peaks_in_eV_(and_Mb)": {"r²SCAN, whole hole": "532.9 (1.32), 536.2 (0.61), 539.7 (0.57)", "r²SCAN, half a hole": "533.3 (1.38), 536.2 (0.78), 539.7 (0.72)", "LAK, whole hole": "532.7 (1.26), 539.7 (0.52)"}, "edge_eV": {"r²SCAN, whole hole": 531.46, "r²SCAN, half a hole": 531.31, "LAK, whole hole": 531.36}, "mean_energy_eV": {"r²SCAN, whole hole": 538.06, "r²SCAN, half a hole": 538.14, "LAK, whole hole": 538.01}}, "change_from_the_perfect_film_eV": {"edge": {"r²SCAN, whole hole": 0.15, "r²SCAN, half a hole": 0.21, "LAK, whole hole": 0.14}, "mean energy": {"r²SCAN, whole hole": -0.3, "r²SCAN, half a hole": -0.3, "LAK, whole hole": -0.32}}, "run_times": ["r²SCAN ground state, with core levels and field gradients, in VASP, 2 runs (167 to 168 atoms): 664 to 689 s each on 16 vCPUs (AMD EPYC).", "r²SCAN single point with a core hole, and its absorption at that density, in VASP, 2 runs (167 to 168 atoms): 1,538 to 2,087 s each on 16 vCPUs (AMD EPYC).", "r²SCAN single point with half a core hole, and its absorption at that density, in VASP, 2 runs (167 to 168 atoms): 2,106 to 2,500 s each on 16 vCPUs (AMD EPYC).", "LAK single point with a core hole, and its absorption at that density, in VASP, 2 runs (167 to 168 atoms): 2,416 to 3,113 s each on 16 vCPUs (AMD EPYC, Intel Xeon).", "LAK ground state, with core levels and field gradients, in VASP, 2 runs (167 to 168 atoms): 745 to 1,365 s each on 16 vCPUs (AMD EPYC, Intel Xeon)."]}